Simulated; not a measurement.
{"formula": "Li2Tl2NpTe4", "space_group": "C2/m", "property": "Mössbauer parameters", "of": {"nucleus": "237Np"}, "method": {"name": "r²SCAN+rVV10", "program": "dft", "known_error": "In our tests its isomer shifts missed 6 measured ones by 6 mm/s on average, of a range of 92."}, "notes": ["The parameters are for atoms at rest. They are calculated with harder PAW data than usual. Velocities are for the γ ray of 59.54 keV. The coupling is eQVzz, for the ground level's tabulated quadrupole moment Q of +3886 mb (Stone, IAEA, INDC(NDS)-0833, 2021).", "The isomer shift is against NpAl₂, from the density at the nucleus by a straight line that is fitted to the measured shifts of 6 sites. So few sites, of which only one is in a metal, make the known error itself unsure. The one of Np(VI) was missed by 16 mm/s when it was left out of the fit. We haven't compared this nucleus's calculated couplings with measured ones.", "Spin–orbit coupling is left out, which can move the gradients at and beside Tl, Np and Te. In our tests it moved some heavy elements' by next to nothing, and Bi's in Bi₂Se₃ by over half.", "The gradients are those of the magnetic state, whose order, uneven filling of the orbitals or slight distortion can give a site a gradient or an asymmetry that the structure's symmetry forbids.", "The remaining notes are on the crystal's structure and ground state.", "A partly filled 5f shell has several states in r²SCAN, and a calculation can end in one that is up to 0.1 eV per atom above the lowest, with another gap and another ranking of the magnetic orders.", "The ground state's moments on neptunium are the spins alone, without the orbital moments that spin–orbit coupling brings. The real moments on neptunium, and their order, may be quite different, or they may vanish.", "With moments on an open 5f shell, the gap in r²SCAN+rVV10 was typically one to two thirds of HSE06's in our tests, both without spin–orbit coupling, which may narrow them.", "With spin–orbit coupling a gap in r²SCAN+rVV10 is usually too narrow, so it needn't be nearer the real one than the gap without.", "r²SCAN+rVV10 can choose the wrong magnetic order, or give one to a crystal that really has none."], "structure": {"cell": {"a": 16.26, "b": 4.499, "c": 8.136, "beta": 111.64}, "sites": [["Li", "4i", 0.3155, 0, 0.0074], ["Tl", "4i", 0.1372, 0, 0.5607], ["Np", "2a", 0, 0, 0], ["Te", "4i", 0.2018, 0, 0.1978], ["Te", "4i", 0.4865, 0, 0.2448]], "relaxed_in": "r²SCAN+rVV10", "starting_structure": "a calculated one from the Alexandria database"}, "values": {"sites": {"Np": {"isomer_shift_mm_per_s": 5, "quadrupole_coupling_mm_per_s": null}}}, "ground_state": {"method": "r²SCAN+rVV10", "program": "dft", "energy_above_hull_meV_per_atom": 47, "magnetic_order": "antiferromagnetic"}, "notes_on_the_results": {"notes": ["At Np the calculation gives a quadrupole coupling eQVzz of −15.26 mm/s, from Vzz = −7.80 along b and η = 0.78, with Vzz in 10²¹ V/m².", "No quadrupole coupling is given as a value, since the f shell may be partly filled, and this calculation can't be relied on for which of its orbitals are filled.", "No hyperfine field is given, since at Np it usually comes mostly from the 5f electrons' orbital moment, which needs spin–orbit coupling."]}, "run_times": {"this_property": ["r²SCAN+rVV10 single point with electric field gradients (18 atoms, 200 k-points, spin-polarised, 800 eV cutoff): 15 min on 32 vCPUs (Intel Xeon)."]}}